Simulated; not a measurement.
{"formula": "Zn2ScSbO6", "space_group": "R3", "property": "band gap", "method": {"name": "HSE06, without phonons or spin–orbit coupling, but for the values that name the coupling", "program": "dft"}, "notes": ["HSE06's band edges were sought on its k-mesh, at points where the ground state's bands lie at or near their edges, and where its own levels pointed to a narrower gap. So a place that symmetry doesn't fix is usually taken from those bands, and is only rough.", "The change that spin–orbit coupling makes to the gap is from HSE06 made self-consistent with it.", "Coordinates of k are in the reciprocal axes of the conventional cell."], "structure": {"cell": {"a": 5.23, "c": 14.038}, "sites": [["Zn", "3a", 0, 0, 0], ["Zn", "3a", 0, 0, 0.4947], ["Sc", "3a", 0, 0, 0.2173], ["Sb", "3a", 0, 0, 0.7124], ["O", "9b", 0.0327, 0.3396, 0.7845], ["O", "9b", 0.0414, 0.6777, 0.2891]], "relaxed_in": "r²SCAN", "starting_structure": "a calculated one, made by putting other elements into a structure from the Materials Project or the Crystallography Open Database and relaxing it with the learned potential PET-OMat"}, "values": {"band_gap_eV": 4.52, "gap_type": "indirect, but nearly direct", "valence_top_at": "near k = (0, 0, 0.29)", "conduction_bottom_at": "Γ", "least_direct_gap_eV": 4.53, "least_direct_gap_at": "Γ", "band_gap_with_spin_orbit_eV": 4.52, "least_direct_gap_with_spin_orbit_eV": 4.53}, "ground_state": {"method": "r²SCAN", "program": "dft", "energy_above_hull_meV_per_atom": 8, "band_gap_eV": 3.35, "band_gap_with_spin_orbit_eV": 3.34, "magnetic_order": "none"}, "notes_on_the_results": {"notes": ["At their nearest, the two edges' k-points lie 0.13 Å⁻¹ apart."], "on_the_method": {"known_error": "In our tests on crystals other than halides to which it gave 4 to 6 eV, HSE06 missed 14 measured band gaps by 0.4 eV on average, nearly always too narrow, and 28 edges of absorption by as much, either way."}}, "run_times": {"this_property": ["HSE06 single point with band energies, 2 runs (10 atoms, bands at 1 k-point): 12 s (4×4×4 k-mesh) and 12 s (50 k-points) on 16 vCPUs (AMD EPYC).", "HSE06+SOC single point with band energies (10 atoms, 50 k-points, bands at 1 k-point): 85 s on 16 vCPUs (AMD EPYC).", "Together these used 29 vCPU-minutes."]}}